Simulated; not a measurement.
{"formula": "ScHf3V8", "space_group": "Cm", "property": "relaxed structure and formation energy", "method": {"name": "r²SCAN", "program": "dft", "known_error": "On magnetic metals in our tests, it missed measured formation enthalpies by 0.08 eV per atom and volumes by 2% on average. Its competing phases and elements may have used any of our builds. Put on one zero, their energies agreed within 0.13 meV per atom in nine of ten, but about one magnetic run in fifty ended in another state."}, "notes": ["A learned potential took the relaxation's first steps, and DFT finished it. No distortion of lower symmetry was looked for, except any that an order of spins or orbitals brings, so the crystal may be unstable against one.", "The values with spin–orbit coupling rest on a further run, with no atom moved and the spins started along c. All the others leave it out.", "The hull is built from a list of measured and predicted phases of these elements, in the same method. Most of those were relaxed by a learned potential and then loosely by DFT, which in a few left the potential's cell as it was.", "In our tests the cohesive energies of 22 transition metals missed by 0.4 eV per atom on average, and a compound carries its elements' errors in proportion.", "The states at the Fermi level are averaged over about 0.1 eV.", "A label such as Hf1 counts that element's sites, in the structure's order.", "Our list of phases has no other structure of this formula, so none was compared.", "r²SCAN can give a metal moments that are too large, or that the real one lacks, and can choose the wrong order.", "r²SCAN's large moments on V made several metals' volumes over 5% too large in our tests."], "values": {"formation_energy_eV_per_atom": 0.064, "energy_above_hull_meV_per_atom": 66, "cohesive_energy_eV_per_atom": 4.98, "band_gap_eV": 0.0, "states_at_fermi_level_per_eV_per_atom": 1.15, "unenhanced_sommerfeld_coefficient_mJ_per_K2_per_mol_of_atoms": 2.7, "density_g_per_cm3": 8.03, "volume_Å3_per_atom": 17.03, "magnetic_order": "antiferromagnetic", "kind_of_order_is_decided_in_this_method": true, "net_moment_μB_per_formula_unit": 0.0, "formation_energy_with_spin_orbit_eV_per_atom": 0.061, "band_gap_with_spin_orbit_eV": 0.0, "states_at_fermi_level_with_spin_orbit_per_eV_per_atom": 1.16, "dimensions_of_bonding": 3, "is_polar": true, "nearest_neighbours_Å": {"V–V": 2.4, "Hf–V": 2.93, "Sc–V": 3.04}, "neighbours": {"Sc": "12 V at 3.04 to 3.15 Å and 4 Hf (1 at 3.19, 2 at 3.20 and 1 at 3.32 Å)", "Hf1": "12 V at 2.95 to 3.20 Å, 3 Hf (2 at 3.16 and 1 at 3.35 Å) and 1 Sc at 3.19 Å", "Hf2": "12 V at 3.01 to 3.19 Å, 1 Hf at 3.15 Å and 3 Sc (2 at 3.20 and 1 at 3.32 Å)", "Hf3": "12 V at 2.93 to 3.12 Å and 4 Hf (1 at 3.15, 2 at 3.16 and 1 at 3.35 Å)", "V1 and V6": "6 V at 2.56 to 2.69 Å, 5 Hf at 2.95 to 3.19 Å and 1 Sc at 3.04 to 3.08 Å [icosahedron]", "V2": "6 V at 2.56 to 2.68 Å, 3 Sc (1 at 3.08 and 2 at 3.12 Å) and 3 Hf (2 at 3.09 and 1 at 3.14 Å) [icosahedron]", "V3": "6 V at 2.55 to 2.66 Å and 6 Hf at 3.03 to 3.13 Å [icosahedron]", "V4": "6 V at 2.63 to 2.70 Å, 4 Hf (1 at 2.93, 2 at 3.06 and 1 at 3.08 Å) and 2 Sc at 3.08 Å [icosahedron]", "V5": "6 V at 2.40 to 2.85 Å, 4 Hf at 2.98 to 3.20 Å and 2 Sc at 3.07 and 3.15 Å [icosahedron]"}, "lowest_mixture_of_other_formulas": [{"formula": "V", "share_of_atoms": 0.667}, {"formula": "ScHf5", "space_group": "P-62m", "share_of_atoms": 0.3, "formation_energy_eV_per_atom": -0.006, "structure_is_from": "the Materials Project"}, {"formula": "Sc", "share_of_atoms": 0.033}], "energy_above_that_mixture_meV_per_atom": 66}, "structure": {"cell": {"a": 9.26, "b": 5.246, "c": 8.419, "beta": 91.91}, "sites": [["Sc", "2a", 0, 0, 0], ["Hf", "2a", 0.0014, 0, 0.3788], ["Hf", "2a", 0.6568, 0, 0.8725], ["Hf", "2a", 0.6598, 0, 0.4988], ["V", "2a", 0.1632, 0, 0.6868], ["V", "2a", 0.3255, 0, 0.9385], ["V", "2a", 0.3264, 0, 0.4338], ["V", "2a", 0.5024, 0, 0.1908], ["V", "4b", 0.2546, 0.2713, 0.1919], ["V", "4b", 0.4156, 0.2531, 0.6839]], "relaxed_in": "r²SCAN", "before_relaxation": {"source": "a calculated one from the Alexandria database", "space_group": "P3m1", "cell": {"a": 5.229, "c": 8.302}, "sites": [["Sc", "1a", 0, 0, 0], ["Hf", "1a", 0, 0, 0.3749], ["Hf", "1b", "1/3", "2/3", 0.5011], ["Hf", "1b", "1/3", "2/3", 0.872], ["V", "1c", "2/3", "1/3", 0.4371], ["V", "1c", "2/3", "1/3", 0.9333], ["V", "3d", 0.496, 0.504, 0.1915], ["V", "3d", 0.8371, 0.1629, 0.6857]]}}, "notes_on_the_results": {"notes": ["The crystal's relaxation began in space group P3m1 with 12 atoms in the primitive cell, and didn't keep that symmetry.", "The formation energy is relative to hcp Sc (ferromagnetic in r²SCAN, unlike the real metal; the moments lower that metal by about 40 meV per Sc atom), hcp Hf and bcc V."]}, "run_times": {"relaxation_and_ground_state": ["The learned potential PET-OMat, first guess at the structure, which DFT may not use (12 atoms): 25 s on 4 vCPUs (AMD EPYC).", "r²SCAN single point (12 atoms, 75 k-points, spin-polarised): 9.3 min on 4 vCPUs (Intel Xeon).", "r²SCAN single point, 6 runs (12 atoms, 240 k-points, spin-polarised, light settings): 99 s to 7.5 min each on 16 vCPUs, summing to 26 min.", "r²SCAN single point, 3 runs (12 atoms, 240 k-points, spin-polarised, light settings): 7.4 to 9.2 min each on 32 vCPUs (Intel Xeon), summing to 25 min.", "r²SCAN relaxation, 2 runs (spin-polarised): 49 s (12 atoms, 240 k-points, 7 steps) and 3.2 min (24 atoms, 90 k-points, 11 steps) on 16 vCPUs.", "r²SCAN single point, 15 runs (12 atoms, 240 k-points, light settings): from 24 s to 3.1 min (spin-polarised) on 4 vCPUs (Intel Xeon), summing to 18 min.", "r²SCAN single point, 43 runs (spin-polarised): from 21 s (12 atoms, 450 k-points) to 5.5 min (24 atoms, 120 k-points, light settings) on 16 vCPUs, summing to 57 min.", "r²SCAN single point, with its SCF unconverged, 2 runs (12 atoms, 240 k-points, spin-polarised, light settings): 11 to 14 min each on 4 vCPUs (Intel Xeon).", "r²SCAN single point with band energies (24 atoms, 288 k-points, bands at 181 k-points, spin-polarised): 4.3 min on 16 vCPUs (AMD EPYC).", "r²SCAN single point with density of states (24 atoms, 54 k-points, 432-point k-mesh for the density of states, spin-polarised): 94 s on 16 vCPUs (AMD EPYC).", "r²SCAN+SOC single point with density of states (24 atoms, 54 k-points, 432-point k-mesh for the density of states): 6.5 min on 16 vCPUs (AMD EPYC).", "Together these used 43 vCPU-hours."]}}